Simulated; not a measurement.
{"formula": "Ca3Fe6Sn2O16", "space_group": "Pm", "property": "magnetic ordering temperature, exchange couplings and magnons", "method": {"name": "r²SCAN linear response, with a classical Monte Carlo", "program": "The DFT code and UppASD 6.0.2"}, "notes": ["These values belong to the calculated collinear order, which may well not be the real one, and another order would have others.", "The spins are turned slightly, with all the electrons free to relax, and the energy is mapped on E = −Σ J e·e over pairs of unit vectors, so a positive J favours parallel spins.", "The response leaves out the U with which the crystal was relaxed.", "The model leaves out anisotropy, which can hold a collinear order against a small gain.", "The Curie–Weiss temperature is much rougher than an ordering temperature, and can have the wrong sign where couplings compete.", "A coupling's neighbours are the number of such pairs that an atom of its first site has, on average.", "With the same couplings, quantum spins S would have mean-field and Curie–Weiss temperatures (S + 1)/S times as large as these classical ones.", "An element's sites are numbered as they come in the structure.", "The values leave out spin–orbit coupling.", "The remaining notes are on the crystal's structure and ground state.", "In our tests on oxides, the gap in r²SCAN with a U missed measured ones by 0.5 eV on average, and was about as often too wide as too narrow.", "r²SCAN+U can choose the wrong magnetic order, or give one to a crystal that really has none."], "caution": "Some of these results are doubtful; see the notes after them.", "structure": {"cell": {"a": 9.263, "b": 3.077, "c": 10.834, "beta": 90.41}, "sites": [["Ca", "1a", 0, 0, 0], ["Ca", "1a", 0.4966, 0, 0.8161], ["Ca", "1b", 0.5069, 0.5, 0.3109], ["Fe", "1a", 0.3171, 0, 0.0444], ["Fe", "1a", 0.8176, 0, 0.7702], ["Fe", "1b", 0.1576, 0.5, 0.7624], ["Fe", "1b", 0.1839, 0.5, 0.2657], ["Fe", "1b", 0.6661, 0.5, 0.0474], ["Fe", "1b", 0.6969, 0.5, 0.5532], ["Sn", "1a", 0.3267, 0, 0.5524], ["Sn", "1a", 0.8391, 0, 0.267], ["O", "1a", 0.0527, 0, 0.2945], ["O", "1a", 0.1387, 0, 0.6463], ["O", "1a", 0.2293, 0, 0.8769], ["O", "1a", 0.3358, 0, 0.2287], ["O", "1a", 0.5417, 0, 0.4912], ["O", "1a", 0.6356, 0, 0.1822], ["O", "1a", 0.728, 0, 0.9443], ["O", "1a", 0.8161, 0, 0.5941], ["O", "1b", 0.172, 0.5, 0.0807], ["O", "1b", 0.2853, 0.5, 0.4332], ["O", "1b", 0.3757, 0.5, 0.6804], ["O", "1b", 0.4609, 0.5, 0.9954], ["O", "1b", 0.6669, 0.5, 0.7401], ["O", "1b", 0.7678, 0.5, 0.3732], ["O", "1b", 0.8703, 0.5, 0.1334], ["O", "1b", 0.9567, 0.5, 0.8283]], "relaxed_in": "r²SCAN+U (U = 2.5 eV on Fe)", "starting_structure": "a calculated one from the Materials Project"}, "values": {"curie_temperature_K": null, "mean_field_temperature_K": null, "curie_weiss_temperature_K": -474, "model_keeps_the_order": false, "magnon_bandwidth_meV": null, "mean_spins_with_what_they_induce_μB": {"Fe1": 4.86, "Fe2": 4.81, "Fe3": 4.86, "Fe4": 4.99, "Fe5": 4.86, "Fe6": 4.93}, "chief_couplings": [{"pair": "Fe2–Fe6", "distance_Å": 3.02, "neighbours": 2, "spins": "opposed", "J_meV": -18.5}, {"pair": "Fe1–Fe1", "distance_Å": 3.08, "neighbours": 2, "spins": "parallel", "J_meV": -7.4}, {"pair": "Fe2–Fe2", "distance_Å": 3.08, "neighbours": 2, "spins": "parallel", "J_meV": -3.6}, {"pair": "Fe3–Fe3", "distance_Å": 3.08, "neighbours": 2, "spins": "parallel", "J_meV": -11.1}, {"pair": "Fe4–Fe4", "distance_Å": 3.08, "neighbours": 2, "spins": "parallel", "J_meV": -9.5}, {"pair": "Fe5–Fe5", "distance_Å": 3.08, "neighbours": 2, "spins": "parallel", "J_meV": -13.0}, {"pair": "Fe6–Fe6", "distance_Å": 3.08, "neighbours": 2, "spins": "parallel", "J_meV": -29.0}, {"pair": "Fe6–Fe6", "distance_Å": 6.15, "neighbours": 2, "spins": "parallel", "J_meV": -2.4}, {"pair": "Fe2–Fe3", "distance_Å": 3.51, "neighbours": 2, "spins": "opposed", "J_meV": -25.4}, {"pair": "Fe1–Fe5", "distance_Å": 3.58, "neighbours": 2, "spins": "opposed", "J_meV": -28.5}, {"pair": "Fe2–Fe5", "distance_Å": 3.66, "neighbours": 2, "spins": "opposed", "J_meV": -30.8}, {"pair": "Fe1–Fe3", "distance_Å": 3.72, "neighbours": 2, "spins": "opposed", "J_meV": -32.2}, {"pair": "Fe3–Fe4", "distance_Å": 6.26, "neighbours": 2, "spins": "opposed", "J_meV": -1.2}, {"pair": "Fe4–Fe6", "distance_Å": 6.45, "neighbours": 2, "spins": "opposed", "J_meV": -0.7}]}, "ground_state": {"method": "r²SCAN+U", "program": "dft", "energy_above_hull_meV_per_atom": 68, "magnetic_order": "ferrimagnetic"}, "notes_on_the_results": {"notes": ["In this calculation it is an insulator. The moments on O1 (0.27 μB), O2 (0.30 μB), O4 (0.35 μB), O5 (0.16 μB), O6 (0.19 μB), O7 (0.22 μB), O8 (0.16 μB) and O9 (0.38 μB) count as induced, and not as spins. Induced moments are by Hirshfeld's partitioning.", "All of one atom's couplings add up to: Fe1 +106, Fe2 +139, Fe3 +92.7, Fe4 −13.5, Fe5 +87.2, Fe6 −27.1 meV. In such a sum each counts as positive where it favours this order. The model fades them out between 7 and 14 Å, and each sum is of the faded ones, though the chief couplings are given whole. In the model, parallel spins lie 94 meV per spin above this order, with the structure held.", "Cooled in UppASD, the model ends in a spiral or canted state, 7.4 meV per spin below this order. That gain is 18.7% of the cooled state's energy. In that state the Fe2–Fe6 pairs at 3.02 Å that are opposed in this order have a mean cosine of −0.30, and the Fe6–Fe6 pairs at 3.08 Å that are parallel in this order have a mean cosine of −0.81.", "In a classical Monte Carlo (UppASD) the cooled state orders at 105 K, against 384 K in mean field. Since that state isn't the collinear order that was calculated, neither of its temperatures is given as a value. Couplings from small turns may not hold so far from the calculated order, so they suggest only that turning some spins would lower it.", "The response is on a k-mesh of 108 points, with a smearing of 0.05 eV.", "For Cr, Mn, Fe and Ni, r²SCAN's couplings are usually too strong (judging by Alaei et al., arXiv:2504.15764). Classical spins order too low, which partly hides that in the temperature."]}, "run_times": {"this_property": ["r²SCAN single point (27 atoms, 60 k-points, spin-polarised, light settings): 17 s on 16 vCPUs (AMD EPYC).", "r²SCAN single point with exchange couplings (27 atoms, 108 k-points, spin-polarised): 21 min on 16 vCPUs (Intel Xeon).", "UppASD, classical Heisenberg Monte Carlo temperature scan with the model's ground state (6 spins and 648 couplings per cell, supercells of some thousands of spins): 8.7 min on 2 vCPUs (AMD EPYC).", "Together these used 5.8 vCPU-hours."]}}